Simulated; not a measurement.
{"material": "P4/mbm Nb₃Si₂(100) on Pm-3m RuAl(100)", "family": "joints between two conductors", "design": {"substrate": "RuAl", "film": "Nb3Si2", "fit": 1}, "method": "One abrupt interface between two stoichiometric slabs in vacuum, at 0 K, with the film strained to the substrate. Indices are on the axes of each space group's standard setting. Each crystal was relaxed beforehand in r²SCAN+rVV10 in VASP. The learned potential PET-MAD ranked its faces and endings, and with D3 chose the arrangement, and but for magnetic metals and some other magnets set the film's thinning and inner displacements and each slab's far face, which DFT holds as they are. r²SCAN+rVV10 in our DFT code (PAW, 480 eV, dipole correction) relaxed up to 6 Å on each side of the interface, and the same atoms of each slab alone, for up to three pairs of endings. The values are those of the pair with the highest work of separation less the cost of its two cuts, which is the potential's less what the bare slabs gain in DFT.", "check_against_measurements": {"summary": "The works were compared with published values for 30 pairs. The 6 pairs of solid elements, whose values rest on estimated surface energies, were 0.27 J/m² off (root mean square), but the 24 of a metal on a carbide, nitride or boride, mostly measured as liquid drops and then raised by 28% (the median by which the solid metals' calculated surface energies exceed their liquids' measured surface tensions), were 1.3 J/m² too high on average, and their differences hardly beat predicting none (1.15 against 1.26 J/m²). The work functions of 41 faces, nearly all of elements, were 0.31 eV off, and 0.11 eV too low on average. Works between other compounds, and the distance, are unchecked. About a fifth of the library was added after this comparison: most of its magnets, ordered alloys and semimetals, every crystal of over 24 atoms, and those with Pr, Nd or a noble gas.", "properties": {"work of separation": {"bar": "missed, with an error in a change of 1.18 J/m², against a bar of 0.45 and 1.44 for predicting no change", "least_change_taken_as_resolved": "1.45 J/m²"}, "contact potential": {"bar": "missed, with an error in a change of 0.41 eV, against a bar of 0.30 and 0.82 for predicting no change", "least_change_taken_as_resolved": "0.45 eV"}}}, "warnings": ["Nothing tests how far the two crystals would react in time, or whether this interface could be grown. Other faces, endings or oxygen contents can give very different values."], "substrate": {"formula": "RuAl", "space_group": "Pm-3m", "lattice_lengths_A": [2.979, 2.979, 2.979], "face": "(100)", "cells_in_the_ending": 1, "outer_planes_before_relaxing": "Ru, Al at 1.5 Å, Ru at 3.0 Å", "on_the_relaxed_bare_face": "each element's outermost atom lies at a depth of 0.0 Å for Ru and 1.4 Å for Al", "bare_work_function_eV": 4.44}, "film": {"formula": "Nb3Si2", "space_group": "P4/mbm", "lattice_lengths_A": [6.72, 6.72, 3.497], "face": "(100)", "cells_in_the_ending": 1, "outer_planes_before_relaxing": "Nb, NbSi at 1.0 Å, NbSi at 2.4 Å", "on_the_relaxed_bare_face": "each element's outermost atom lies at a depth of 0.0 Å for Nb and 0.4 Å for Si", "note": "The lattice lengths are the unstrained crystal's, and the bare levels the strained film's.", "bare_work_function_eV": 3.44}, "fit": "2 cells of Nb₃Si₂(100) on 5 of RuAl(100), with [001] along [012], in 44.4 Å² and 80 atoms; the film is strained by −0.9% and −4.8% in the plane and +2.4% along its normal", "values": {"work_of_separation_J_per_m2": 6.19, "shortest_distance_across_A": 2.29, "contact_potential_eV": -1.0}, "standard_errors": {}, "definitions": {"work_of_separation_J_per_m2": "The energy to part the interface into two relaxed slabs, with the film still strained.", "shortest_distance_across_A": "The shortest distance between an atom of the substrate and one of the film.", "contact_potential_eV": "The film's work function less the substrate's, on the bare faces that join."}, "search": ["the learned potential PET-MAD, with D3's dispersion, relaxed 96 placings of 6 pairs of endings, and has a work of separation of 6.43 J/m² for this one", "RuAl ends, before relaxing and in one cell of its face, in Ru, Al at 1.5 Å, Ru at 3.0 Å", "Nb₃Si₂ ends, before relaxing and in one cell of its face, in Nb, NbSi at 1.0 Å, NbSi at 2.4 Å"], "other_endings": ["in the same DFT with Nb₃Si₂ ending in NbSi, Nb at 1.2 Å, NbSi at 2.2 Å, which ranks 0.34 J/m² behind: contact potential −0.09 eV and work of separation 5.99 J/m², with a bare work function of 4.35 eV for Nb₃Si₂ and Si–Ru nearest across (its joined cell's furthest atom, of Si, moved 0.97 Å)", "in the same DFT with Nb₃Si₂ ending in NbSi, NbSi at 1.5 Å, Nb at 2.5 Å, which ranks 0.63 J/m² behind: contact potential −0.11 eV and work of separation 5.58 J/m², with a bare work function of 4.33 eV for Nb₃Si₂ and Si–Ru nearest across (its joined cell's furthest atom, of Si, moved 1.63 Å; less sure, for a rearranged joined cell)"], "bonding": "shortest distance across 2.29 Å (Si–Ru, the film's atom first); contacts within 1.17 times their covalent radii and 0.7 Å of both atoms' shortest: Si–Ru 13.5 per nm² at 2.29–2.69 Å, Nb–Ru 24.8 per nm² at 2.38–3.00 Å, Nb–Al 4.5 per nm² at 2.88–3.04 Å", "structure": {"cell_A": [[2.979, 5.957, 0.0], [-5.957, 2.979, 0.0], [0.0, 0.0, 38.4]], "symbols": "Al Ru Al Ru Al Ru Al Ru Al Ru Al Ru Al Ru Al Ru Al Ru Al Ru Al Ru Al Ru Al Ru Al Ru Al Ru Al Ru Al Ru Al Ru Al Ru Al Ru Si Nb Nb Si Nb Si Nb Nb Si Nb Si Nb Nb Si Nb Si Nb Nb Si Nb Si Nb Nb Si Nb Si Nb Nb Si Nb Si Nb Nb Si Nb Si Nb Nb Si Nb", "substrate_atoms": 40, "positions_from_the_learned_potential_A": [[-1.49, 4.47, 7.03], [-2.98, 2.98, 8.3], [-1.49, 4.47, 9.86], [-2.98, 2.98, 11.3], [-1.5, 4.46, 12.77], [-2.99, 3.02, 14.34], [-1.23, 4.31, 15.67], [-2.43, 2.8, 17.45], [-1.49, 7.45, 7.03], [-2.98, 5.96, 8.3], [-1.49, 7.45, 9.86], [-2.98, 5.96, 11.3], [-1.48, 7.45, 12.79], [-2.98, 5.95, 14.31], [-1.5, 7.55, 15.75], [-2.9, 5.49, 16.89], [-4.47, 4.47, 7.03], [-2.98, 8.93, 8.3], [-4.47, 4.47, 9.86], [-2.98, 8.94, 11.3], [-4.45, 4.46, 12.76], [2.95, 5.94, 14.27], [-4.7, 4.38, 15.73], [-0.58, 0.51, 17.7], [1.49, 4.47, 7.03], [0.0, 2.98, 8.3], [1.49, 4.47, 9.86], [0.0, 2.98, 11.3], [1.49, 4.47, 12.76], [0.06, 2.97, 14.23], [1.55, 4.57, 15.76], [0.38, 3.28, 17.54], [-1.49, 1.49, 7.03], [0.0, 5.96, 8.3], [-1.49, 1.49, 9.86], [0.0, 5.96, 11.3], [-1.51, 1.51, 12.77], [-0.03, 5.96, 14.25], [-1.53, 1.46, 15.56], [-0.32, 6.07, 17.36], [-2.09, 2.99, 31.37], [-1.18, 0.67, 30.77], [-3.97, 2.07, 29.84], [-5.0, 4.44, 29.69], [-1.3, 2.6, 28.74], [-3.55, 3.72, 27.88], [-0.09, 0.13, 27.54], [-3.1, 1.63, 26.46], [-0.56, 2.23, 26.19], [-4.28, 4.08, 25.32], [-2.05, 2.95, 24.45], [-1.0, 0.58, 24.16], [-4.0, 2.07, 23.06], [-5.02, 4.46, 22.76], [-1.3, 2.59, 21.9], [-3.52, 3.73, 21.07], [-0.15, 0.15, 20.79], [-3.02, 1.56, 19.77], [-0.66, 2.23, 19.3], [-4.22, 4.11, 18.59], [-0.6, 5.97, 31.37], [0.31, 3.65, 30.77], [-2.48, 5.04, 29.84], [-3.51, 7.42, 29.69], [0.19, 5.58, 28.74], [-2.06, 6.7, 27.88], [1.4, 3.11, 27.54], [-1.61, 4.61, 26.46], [0.93, 5.21, 26.19], [-2.79, 7.06, 25.32], [-0.56, 5.93, 24.45], [0.49, 3.56, 24.16], [-2.5, 5.05, 23.08], [-3.54, 7.43, 22.76], [0.19, 5.55, 21.88], [-2.07, 6.66, 21.04], [1.33, 3.14, 20.74], [-1.58, 4.6, 19.57], [0.91, 5.15, 19.15], [-2.69, 7.17, 18.52]], "relaxed_positions_A": [[-1.49, 4.47, 7.03], [-2.98, 2.98, 8.3], [-1.49, 4.47, 9.86], [-2.98, 2.98, 11.3], [-1.5, 4.47, 12.8], [-2.98, 3.02, 14.35], [-1.21, 4.3, 15.71], [-2.46, 2.81, 17.47], [-1.49, 7.45, 7.03], [-2.98, 5.96, 8.3], [-1.49, 7.45, 9.86], [-2.98, 5.96, 11.3], [-1.49, 7.45, 12.8], [-3.0, 5.95, 14.38], [-1.48, 7.55, 15.73], [-2.94, 5.49, 16.87], [-4.47, 4.47, 7.03], [-2.98, 8.93, 8.3], [-4.47, 4.47, 9.86], [-2.98, 8.94, 11.3], [-4.44, 4.45, 12.78], [2.94, 5.93, 14.26], [-4.74, 4.33, 15.77], [-0.62, 0.54, 17.78], [1.49, 4.47, 7.03], [0.0, 2.98, 8.3], [1.49, 4.47, 9.86], [0.0, 2.98, 11.3], [1.49, 4.46, 12.77], [0.08, 2.96, 14.25], [1.52, 4.6, 15.8], [0.35, 3.3, 17.59], [-1.49, 1.49, 7.03], [0.0, 5.96, 8.3], [-1.49, 1.49, 9.86], [0.0, 5.96, 11.3], [-1.51, 1.51, 12.79], [-0.03, 5.96, 14.26], [-1.55, 1.46, 15.6], [-0.33, 6.09, 17.37], [-2.07, 2.98, 31.44], [-1.16, 0.67, 30.84], [-3.95, 2.06, 29.91], [-4.98, 4.44, 29.76], [-1.28, 2.59, 28.81], [-3.53, 3.71, 27.95], [-0.07, 0.13, 27.61], [-3.08, 1.63, 26.54], [-0.54, 2.23, 26.26], [-4.26, 4.08, 25.39], [-2.03, 2.95, 24.52], [-0.98, 0.57, 24.23], [-3.97, 2.06, 23.13], [-5.01, 4.45, 22.82], [-1.28, 2.59, 21.96], [-3.52, 3.71, 21.1], [-0.13, 0.14, 20.85], [-3.01, 1.56, 19.79], [-0.64, 2.26, 19.37], [-4.22, 4.13, 18.59], [-0.58, 5.96, 31.44], [0.33, 3.65, 30.84], [-2.46, 5.04, 29.91], [-3.49, 7.42, 29.76], [0.21, 5.57, 28.81], [-2.04, 6.69, 27.95], [1.42, 3.1, 27.61], [-1.59, 4.6, 26.54], [0.95, 5.2, 26.26], [-2.77, 7.06, 25.39], [-0.54, 5.93, 24.52], [0.51, 3.55, 24.23], [-2.48, 5.05, 23.13], [-3.52, 7.42, 22.82], [0.2, 5.55, 21.92], [-2.05, 6.69, 21.07], [1.38, 3.12, 20.8], [-1.58, 4.61, 19.66], [0.92, 5.13, 19.19], [-2.64, 7.18, 18.51]], "largest_force_eV_per_A": 0.066}, "run_times": ["structure search with the learned potential PET-MAD and D3 (80 atoms): 247 s on 16 vCPUs (AMD EPYC).", "r²SCAN+rVV10 relaxation of a slab in our DFT code, 7 runs (40 to 80 atoms): 50 to 259 s each on 16 vCPUs (AMD EPYC).", "r²SCAN+rVV10 single point of a slab in our DFT code, 7 runs (40 to 80 atoms): 25 to 213 s each on 16 vCPUs (AMD EPYC)."]}